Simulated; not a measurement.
{"formula": "K3CeSn2Se6", "space_group": "C2/m", "property": "optical response and colour of a metal", "method": {"name": "r²SCAN+rVV10", "program": "dft", "known_error": "In our tests on 21 metals, its reflectance near 633 nm missed the measured one by 4 percentage points in the median, but by 19 to 28 in copper, TiN and AuAl₂, and in an earlier test by 38 in VN."}, "notes": ["The spectrum is that of independent particles, without local fields or spin–orbit coupling. The free electrons' damping isn't calculated, but taken as 0.1 eV. The transitions between bands are smeared by 0.1 eV, and their lifetimes, which would smooth peaks and dips, are left out.", "A reflectance is a flat surface's at normal incidence, and the colour is that of its mirror reflection in daylight. They and ε are means over polarisations. The film is free-standing and has that mean ε, and the sunlight is AM1.5G. The sphere is far smaller than the wavelength, and a value for a range is a mean over photon energy.", "Correlation, which makes the electrons of a narrow f band heavier, is left out, so the real plasma energies are probably lower. r²SCAN+rVV10 misplaces the f levels of Ce, so the transitions from or to them are unreliable.", "The lowest plasmon is taken as the first energy at which ε₁ rises through zero with an ε₂ under 2, or under 5 if that zero is sharp. The strongest peak of energy loss can lie far higher.", "The remaining notes are on the crystal's structure and ground state.", "r²SCAN leaves the 4f electron of trivalent Ce at the Fermi level, which can make an insulator a metal. A partly filled 4f shell has several states in r²SCAN, and a calculation can end in one that is up to 0.1 eV per atom above the lowest."], "values": {"unscreened_plasma_energy_of_free_electrons_eV": 1.45, "least_unscreened_plasma_energy_over_polarisations_eV": 0.14, "polarisation_of_plasmon_and_onset": "in the direction in which the crystal conducts best", "lowest_plasmon_eV": 0.51, "interband_onset_eV": null, "width_of_clear_window_above_plasmon_eV": 0.0, "reflectance_percent": {"450 nm": 29, "550 nm": 23, "633 nm": 25, "650 nm": 24}, "permittivity_at_633_nm": {"ε1": 8.5, "ε2": 2.1}, "interband_ε2": {"0.5 eV": 1.6, "0.75 eV": 9.8, "1 eV": 8.1, "1.25 eV": 1.5, "1.5 eV": 1.1, "2 eV": 2.6, "3 eV": 5.8, "5 eV": 7.7}, "colour_CIELAB": {"L*": 56, "a*": 6, "b*": -7, "C*": 9}, "sunlight_absorbed_by_an_opaque_piece_percent": 74, "daylight_through_a_10_nm_film_percent": 68, "width_of_hyperbolic_range_eV": 0.14, "absorption_of_a_small_sphere_in_water_um2_per_um3": {"400 to 700 nm": 6.1, "700 to 1350 nm": 6.5}, "mean_interband_ε2_from_800_to_2500_nm": 4.9}, "structure": {"cell": {"a": 7.378, "b": 12.775, "c": 7.881, "beta": 108.14}, "sites": [["K", "2a", 0, 0, 0], ["K", "4g", 0, 0.3299, 0], ["Ce", "2d", 0, 0.5, 0.5], ["Sn", "4h", 0, 0.1662, 0.5], ["Se", "4i", 0.2414, 0, 0.7073], ["Se", "8j", 0.2325, 0.3361, 0.7064]], "relaxed_in": "r²SCAN+rVV10", "starting_structure": "a calculated one from the Alexandria database"}, "ground_state": {"method": "r²SCAN+rVV10", "program": "dft", "energy_above_hull_meV_per_atom": 56, "magnetic_order": "none"}, "notes_on_the_results": {"notes": ["The free electrons' plasma energy is 1.45 eV (1.8 along b, 1.8 along a and 0.1 perpendicular to the ab plane). The plasmon is given for light polarised in the direction in which the crystal conducts best. With the transitions between bands, the lowest plasmon lies at 0.51 eV, where that polarisation's ε₁ rises through zero and ε₂, with the free electrons' part, is 4.6. With such a loss a zero counts only if its width is under a fifth of its energy, and this one's width is 0.08 eV, which depends on the assumed damping.", "Up to 8 eV, the mean ε₂ of the transitions between bands has 5 peaks, of which the lowest in energy and the most prominent are 11 at 0.8 eV, 5.8 at 3.2 eV, 13 at 4.5 eV and 6.3 at 6.8 eV. For light polarised in the direction in which the crystal conducts best, the ε₂ of the transitions between bands is already over 1 at 0.3 eV, the lowest energy that is looked at, so no onset is given. But it falls under 1 higher up. Counting only energies below 5 eV, it stays there longest from 1.60 eV, and that stretch ends at 1.82 eV. It is over 1 at the plasmon, so no clear window, in which it would stay under 1, opens there.", "Between 0.5 and 5 eV, a small sphere of it in water absorbs with its most prominent peak at 1.20 eV, where its cross-section for each volume is 21 μm² per μm³ and ε is −2.0 + 3.5i for the polarisation that absorbs most. By 5 eV that cross-section has risen further, to 54. The sphere's plasmon needs ε₁ near −3.5 and a small ε₂.", "From 0.32 eV to 0.46 eV the crystal is hyperbolic: ε₁ is negative for one polarisation and positive for another, and in both larger in size than ε₂. The loss matters least at 0.40 eV, where ε is −15 + 11i along a and 6.5 + 0.10i perpendicular to the ab plane. Its lower end is set by the negative ε₁, and just beyond it ε is −27 + 28i along b. Its upper end is set by the negative ε₁, and just beyond it ε is −5.2 + 5.6i along a."]}, "run_times": {"this_property": ["r²SCAN+rVV10 single point with independent-particle optics (12 atoms, 180 k-points, 190 bands, k·p interpolation between the k-points): 88 s on 16 vCPUs (Intel Xeon)."]}}